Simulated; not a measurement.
{"formula": "Mo2As3", "space_group": "C2/m", "property": "surface energy and work function", "of": {"face": "(0 0 1)", "termination": "MoAs, with As at 0.45 Å beneath it as cut"}, "method": {"name": "r²SCAN on a slab", "program": "dft", "known_error": "In our r²SCAN tests, work functions were 0.2 eV too low on average and up to 0.7 (37 faces of 16 crystals), and five elements' mean surface energies within 21% of measurement; compounds' are untested."}, "notes": ["The surface stress is rough: in our test on one face of a metal, it went from 0.8 to 1.9 N/m with the mesh and the thickness.", "The cut breaks 9.1 Mo–As (2.53 Å), 9.1 Mo–Mo (2.95 Å) and 4.6 As–As (2.47 Å) bonds per nm², for the two new faces together.", "The slab is bare and stoichiometric. A learned potential (PET-OMat) chose its cut and starting positions, from which r²SCAN relaxed it. A reconstruction may have been missed, and no other thickness was tried."], "structure": {"cell": {"a": 13.416, "b": 3.273, "c": 9.668, "beta": 124.75}, "sites": [["Mo", "4i", 0.1493, 0, 0.3657], ["Mo", "4i", 0.2517, 0, 0.128], ["As", "4i", 0.0869, 0, 0.8151], ["As", "4i", 0.3709, 0, 0.4532], ["As", "4i", 0.3953, 0, 0.8709]], "relaxed_in": "r²SCAN", "starting_structure": "a calculated one from the Materials Project", "slab": {"atoms": 20, "thickness_A": 15.9, "surface_cell": {"a": 3.27, "b": 6.9, "gamma": 103.7}}}, "values": {"surface_energy_J_per_m2": 1.48, "work_function_eV": 4.61, "tensile_surface_stress_averaged_over_directions_N_per_m": 1.6, "outer_atoms_move_out_from_slab_middle_A": {"As": 0.11, "Mo": -0.2}}, "ground_state": {"method": "r²SCAN", "program": "dft", "energy_above_hull_meV_per_atom": 0, "magnetic_order": "none"}, "run_times": {"this_property": ["The learned potential PET-OMat, first guess at the structure, which DFT may not use (10 atoms): 8 s on 4 vCPUs (AMD EPYC).", "The learned potential PET-OMat, screening and relaxations of candidate slabs, 3 runs (at most 112 atoms): from 36 s (1 face) to 3.7 min (15 faces) on 16 vCPUs, summing to 5.3 min.", "r²SCAN relaxation in a fixed cell (30 atoms, 44 k-points, cell with vacuum, 6 steps): 2.0 min on 4 vCPUs (AMD EPYC 9R45).", "r²SCAN relaxation in a fixed cell, 3 runs (cell with vacuum): from 38 s (20 atoms, 66 k-points, 6 steps) to 2.4 min (40 atoms, 30 k-points, 7 steps) on 16 vCPUs (Intel Xeon), summing to 4.5 min.", "r²SCAN single point, 3 runs: from 2.4 min (30 atoms, 102 k-points, cell with vacuum) to 4.2 min (10 atoms, 1,224 k-points) on 4 vCPUs (Intel Xeon), summing to 10 min.", "r²SCAN single point, 5 runs: from 44 s (10 atoms, 1,190 k-points) to 4.4 min (40 atoms, 63 k-points, cell with vacuum) on 16 vCPUs (Intel Xeon), summing to 8.0 min.", "Together these used 5.6 vCPU-hours.", "These runs were for 4 cuts of its faces together."]}}